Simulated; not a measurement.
{"formula": "C10H14Cu2I2N4Se2", "space_group": "P2_1/c", "property": "point defect", "of": {"defect": "H vacancy", "site": ["H", "4e", 0.4188, 0.171, 0.0765]}, "method": {"name": "r²SCAN+rVV10 supercell at one k-point, searched from several starting structures in PBEsol, corrected for its size, and set against HSE06's band edges", "program": "VASP 6.6.1, with our DFT code for the band edges and the permittivity, and pydefect 0.10.1 for the correction"}, "notes": ["The remaining notes are on the crystal's structure and ground state.", "r²SCAN binds monovalent Cu in halides too weakly against divalent Cu and the metal, by 0.3 to 0.5 eV for each Cu atom in our tests against measurement. So it makes the real CuCl, CuBr and CuI unstable, and halides with less Cu too stable.", "r²SCAN+rVV10 puts Cu's and Ag's filled d levels too high, so such a compound's gap is typically 0.6 to 1.1 eV too narrow, and can close."], "caution": "Some of these results are doubtful; see the notes after them.", "structure": {"cell": {"a": 9.788, "b": 10.547, "c": 7.909, "beta": 102.94}, "sites": [["Cu", "4e", 0.0642, 0.1213, 0.0348], ["C", "4e", 0.0485, 0.5316, 0.9493], ["C", "4e", 0.2384, 0.1262, 0.4576], ["C", "4e", 0.295, 0.5443, 0.1259], ["C", "4e", 0.4098, 0.0313, 0.6495], ["C", "4e", 0.4634, 0.2432, 0.5334], ["N", "4e", 0.1905, 0.0152, 0.5072], ["N", "4e", 0.3733, 0.1358, 0.5443], ["H", "4e", 0.0135, 0.5117, 0.8108], ["H", "4e", 0.0518, 0.634, 0.9702], ["H", "4e", 0.2768, 0.634, 0.182], ["H", "4e", 0.4188, 0.171, 0.0765], ["H", "4e", 0.4331, 0.7234, 0.8864], ["H", "4e", 0.4719, 0.243, 0.8996], ["H", "4e", 0.5136, 0.0214, 0.7307], ["Se", "4e", 0.1381, 0.2454, 0.3057], ["I", "4e", 0.209, 0.591, 0.5619]], "relaxed_in": "r²SCAN+rVV10", "starting_structure": "a measured one from the Crystallography Open Database"}, "values": {"host_band_gap_eV": 3.55, "stable_charges": [0, -1], "further_charges_may_be_stable": true, "transition_levels": [{"charges": "0/-1", "above_valence_band_eV": 2.02, "below_conduction_band_eV": 1.53}], "formation_energy_with_fermi_level_at_valence_band_top_eV": {"0": 1.5, "-1": 3.52}, "formation_energy_with_fermi_level_in_mid_gap_eV": 1.5, "growth_for_these_energies": {"chemical_potentials_from_elements_at_0_K_eV": {"H": -0.32}, "in_equilibrium_with": ["the phases into which the crystal would decompose, in its place", "elemental C", "solid NH₃ from the Materials Project", "solid CH₄ from the Materials Project"]}, "unpaired_electrons": {"0": 1, "-1": 0}, "capture_of_a_carrier": {"charge_before": -1, "captures": "hole", "zero_phonon_line_eV": 2.02, "relaxation_energy_eV": 0.46, "mean_phonon_energy_meV": 97, "huang_rhys_factor": null, "classical_barrier_to_nonradiative_capture_eV": 1.31, "emission_peak_if_radiative_eV": 1.56, "emission_width_at_300_K_eV": 0.51}}, "ground_state": {"method": "r²SCAN+rVV10", "program": "our DFT code", "energy_above_hull_meV_per_atom": 210, "magnetic_order": "none"}, "notes_on_the_results": {"notes": ["Charges from +3 to −1 were calculated, in a supercell of 136 atoms whose images lie 11.1 Å apart. There, at one mean-value k-point, away from Γ, VASP relaxed ten defect structures with PBEsol, and then, with r²SCAN+rVV10, the best at each charge that the defect held. A relaxation stops, often at its first step in the second functional, once it is predicted to gain under 4 meV more in the first or 8 meV in the second, and that gain is counted. One that runs out of steps may have up to 50 meV left. The size correction (after Kumagai and Oba) uses a static permittivity of 4.5 to 5.1 by axis. Of two sites it is on the one that is lowest at a charge of +1, by 0.01 eV in PBEsol. Its other charges were started only there, and on another site its levels may differ. Of the seven sites that H has, only three were calculated.", "Aligned by the mean electrostatic potential, HSE06's valence-band top lies 0.61 eV below r²SCAN+rVV10's, and its conduction-band bottom 0.35 eV above r²SCAN+rVV10's, whose gap is 2.59 eV with the supercell's settings. These values leave out spin–orbit coupling, which narrows the ground state's gap by 0.08 eV. Unless it is said below, a deep level stays put while those edges move, so its depth changes by that edge's shift.", "At a charge of 0, with one unpaired electron and 63% of the atoms' spin on one C, one H atom nearby moves 1.0 Å, to lie between two empty sites, and then has 1 C at 1.08 Å. At a charge of −1, one H atom nearby moves 1.0 Å, to lie between two empty sites, and then has 1 C at 1.09 Å.", "By these energies the crystal can't form from H₂, I₂ and N₂ at 1000 K and 1 bar (−0.71 eV for H, −1.06 eV for I and −1.03 eV for N), so, of the growths that its competing phases allow, the one that needs the least of those gases is taken, whether or not it is the best. These energies put the crystal 210 meV per atom above its competing phases of other formulas, so it is taken as level with them, which narrows the chemical potentials' range or fixes them.", "At a charge of −1 the defect can capture a hole from the valence-band top, which frees 2.02 eV. The atoms then move, by 3.2 amu^½ Å in mass-weighted distance, and give 0.46 eV to phonons, so the emission peaks at 1.56 eV. Of that relaxation, 0.09 eV is the correction for the cell's size, mostly for the ions' polarisation beyond it. The motion and its forces are only those within the cell. By the forces that set off that motion, the phonons' mean energy is 97 meV, and so the Huang–Rhys factor is 4.8. That makes the band 0.50 eV wide at half its height in the cold, and 0.51 eV at 300 K. The two states' parabolas cross 1.3 eV up, which is the classical barrier to capture without light. Any error in HSE06's gap passes into these energies. Stiff modes rule the phonons' mean energy, and far softer ones the atoms' motion, so that Huang–Rhys factor can't be trusted. In our tests in GaN, this method's emission peaks were 0.15 to 0.9 eV too low.", "It didn't settle on every site, so a lower one may have been missed.", "The charge +1 would be stable if its energy weren't taken to move with the valence-band top from r²SCAN to HSE06. In our runs HSE06 gave about two thirds of such defects a positive charge, so any level near that band may be wrong, and +1 may be stable.", "With the Fermi level at the valence-band top, the formation energy is 2.66 eV at a charge of +1. By these runs that charge is never stable, and in a larger cell the defect may not keep it.", "With the Fermi level less than 0.03 eV below the conduction-band bottom its energy is below zero, so it would form until it had pushed the Fermi level back. No growth is in equilibrium with so unstable a crystal. Its own atoms' chemical potentials are on average 0.21 eV higher than those that are used, and one element's may be many times that, which would shift the formation energies, but not the levels.", "Only the nearest neighbours are listed, so longer bonds may be left out. HSE06 often makes so wide a gap too narrow, by a few tenths of an eV or, in the widest, by over 2 eV, so levels may lie further from one edge or both than is given, and one just inside the true gap may be missed. The edges' error also passes into the formation energies of charged states, and of those with a shallow or localised carrier."], "on_the_method": {"known_error": "This sort of defect wasn't checked systematically, but donors' levels deeper than 0.1 eV were 0.4 eV from measured ones on average, and anion vacancies' 0.6 eV; formation energies were 0.5 eV off for Schottky and Frenkel pairs, nearly all in halides, and a like calculation of neutral oxygen vacancies was 0.8 eV off."}}, "run_times": {"this_property": ["Our DFT code, r²SCAN single point, 2 runs (68 atoms): 11 s (12 k-points) and 23 s (48 k-points) on 16 vCPUs (AMD EPYC).", "Our DFT code, r²SCAN single point with band energies, 4 runs (68 atoms): from 15 s (12 k-points, bands at 17 k-points) to 41 s (12 k-points, bands at 63 k-points) on 16 vCPUs (AMD EPYC), summing to 98 s.", "Our DFT code, HSE06 single point with band energies (68 atoms, 12 k-points, bands at 2 k-points): 5.5 min on 32 vCPUs (AMD EPYC).", "Our DFT code, r²SCAN DFPT Γ-point phonons, permittivity and Born charges with their ground state (68 atoms, 24 k-points, further k-points of its own for the field's response): 7.0 min on 16 vCPUs (AMD EPYC).", "pydefect, finite-size charge corrections, 9 runs: 2 to 3 s each on 4 vCPUs, summing to 22 s.", "Its runs, timed or not, include those on the perfect crystal, and any on an element, but not those behind its hull of competing phases."]}}